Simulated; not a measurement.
{"material": "amorphous Ta₇₃Ti₂₇ oxide", "nominal_atomic_percent": {"O": 70.28, "Ta": 21.69, "Ti": 8.02}, "how_its_cells_were_made": "The learned potential PET-MAD-S 1.6 cooled 6 melts of about 101 atoms (starting temperature 4000 to 4400 K) at 88 to 96 K/ps, with its pressure corrected to DFT's, to 45% of their starting temperature, and then to 300 K in a few ps. VASP, in r²SCAN+rVV10 without spin, then relaxed each glass's atoms and volume at 0 K. Springs kept the hot anions from pairing. So fast a quench leaves more disorder than a real glass has, and the composition may really crystallise or unmix.", "cell": "Number 2 of 6. One cell's values scatter about the glass's.", "atoms_in_the_cell": {"O": 71, "Ta": 22, "Ti": 8}, "structure": {"method": "A learned potential's quench, last relaxed in r²SCAN+rVV10 by our DFT code.", "cubic_cell_side_angstrom": 10.89, "positions_angstrom": {"O": [[1.88, 7.39, 3.21], [3.68, 0.71, 3.51], [4.72, 10.7, 8.95], [2.09, 9.27, 1.43], [4.03, 1.05, 0.77], [2.52, 2.62, 9.28], [4.47, 4.05, 10.76], [2.3, 10.6, 9.91], [6.21, 1.68, 6.77], [3.17, 8.52, 8.12], [0.26, 5.63, 1.22], [6.17, 2.4, 1.23], [4.61, 3.18, 5.37], [5.65, 8.94, 0.29], [3.52, 7.82, 10.66], [1.6, 9.62, 4.67], [6.7, 9.87, 7.64], [7.63, 2.38, 9.46], [8.32, 8.54, 10.59], [1.91, 3.04, 0.83], [6.17, 6.31, 1.26], [6.25, 7.18, 6.29], [2.34, 5.36, 10.54], [1.35, 7.44, 6.17], [9.28, 9.12, 7.57], [8.49, 2.64, 5.53], [6.85, 4.97, 9.46], [0.87, 9.83, 7.46], [10.74, 4.24, 9.96], [6.91, 6.72, 3.75], [2.95, 0.07, 6.23], [8.99, 0.33, 3.71], [4.32, 5.75, 4.42], [10.23, 9.96, 9.61], [1.95, 4.66, 3.08], [8.86, 8.0, 5.22], [10.52, 9.74, 1.56], [0.11, 1.52, 8.9], [6.76, 4.52, 6.57], [5.61, 7.44, 8.82], [4.52, 5.13, 8.11], [8.0, 7.13, 8.05], [6.32, 1.44, 4.01], [6.98, 0.01, 10.13], [2.31, 4.93, 5.91], [5.26, 2.14, 9.3], [7.77, 4.28, 0.88], [4.8, 8.29, 2.97], [6.75, 9.48, 5.01], [1.83, 2.54, 4.82], [8.96, 5.81, 2.51], [3.93, 8.4, 5.56], [10.8, 0.96, 6.08], [6.15, 10.74, 2.14], [10.62, 6.58, 8.15], [8.57, 0.49, 1.19], [10.74, 3.9, 6.6], [3.6, 6.0, 1.73], [1.73, 5.24, 8.29], [10.3, 2.61, 3.42], [4.08, 3.3, 2.71], [0.49, 0.8, 0.55], [8.54, 0.75, 7.73], [10.41, 7.8, 3.08], [10.02, 2.79, 0.91], [0.48, 7.89, 10.21], [0.82, 0.34, 3.15], [6.79, 4.02, 3.72], [9.41, 6.24, 10.34], [7.91, 9.02, 2.54], [10.78, 5.62, 4.76]], "Ta": [[0.6, 6.05, 3.07], [10.31, 0.13, 7.86], [6.32, 5.81, 7.92], [0.94, 9.13, 2.92], [6.55, 3.0, 5.4], [2.32, 9.05, 6.53], [0.57, 2.53, 10.5], [3.2, 4.06, 4.53], [10.31, 2.6, 5.33], [4.7, 7.43, 1.31], [2.25, 0.68, 4.6], [7.62, 8.58, 6.63], [4.53, 8.76, 9.4], [6.46, 3.35, 10.49], [6.72, 0.85, 8.38], [5.13, 7.37, 4.64], [9.49, 7.98, 9.21], [0.86, 9.77, 10.88], [10.08, 1.08, 2.17], [0.7, 5.71, 6.62], [3.66, 1.13, 9.91], [7.39, 9.9, 0.69]], "Ti": [[0.72, 5.94, 9.82], [7.18, 5.25, 2.5], [5.16, 1.47, 2.4], [3.22, 4.25, 1.38], [9.53, 4.87, 0.6], [3.25, 4.44, 9.2], [7.27, 10.67, 3.72], [8.55, 7.62, 3.5]]}}, "density": {"method": "The volume that VASP's r²SCAN+rVV10 gave after the learned potential's quench.", "known_error": "It was 4% from the measured density (root mean square) in 45 oxide glasses and dense films.", "g_per_cm3": 7.07}, "thermal_conductivity": {"method": "Calculated by the harmonic theory of Allen and Feldman, in r²SCAN+rVV10 without spin, by our plane-wave PAW DFT code. That relaxed the cell's atoms again at its volume, to 0.003 eV/Å, and found its force constants by perturbation theory, at 500 eV and Γ. They were interpolated to 4×4×4 wavevectors, with the long-ranged forces of the Born charges. A mode's diffusivity sums its couplings to the others by the heat flux, and we gave that sum's delta function a Gaussian's standard deviation of 1.1 meV, which is four spacings of the lower half of the modes. The modes have Bose–Einstein statistics, and the structure is frozen at every temperature. Anharmonicity, the long free paths of sound waves, any electrons' heat and a film's interfaces are left out.", "known_error": "It usually reads low, and it failed its check on films. For about 55 bulk oxide glasses at room temperature, it gave a median 0.8 of the measured value, and 0.65 to 1.1 for eight in ten. About a quarter of those were measured as diffusivities, which we multiplied by our own heat capacities. For 19 oxide and nitride films the median was 0.8 too, but that range was 0.5 to 1.6, and it predicted the changes between one laboratory's films no better than assuming none. In–Zn and In–Ga–Zn oxides read 0.45 to 0.75, and no oxide of Hf or Zr could be checked. Other temperatures are nearly unchecked, and the cold values can be much lower still, as Si₃N₄'s was at 100 K.", "cautions": ["Some of these results are doubtful; see the notes after them."], "at_300_k_w_per_m_k": 0.838, "along_x_y_and_z_at_300_k_w_per_m_k": [0.81, 0.865, 0.838], "by_temperature_w_per_m_k": {"100 K": 0.42, "150 K": 0.579, "200 K": 0.693, "250 K": 0.776, "300 K": 0.838, "400 K": 0.917, "500 K": 0.964, "600 K": 0.993}, "notes_on_the_results": {"cautions": ["In this cell, some interpolated modes away from Γ are imaginary, and are left out."]}}, "dielectric_response": {"method": "Perturbation theory in r²SCAN+rVV10 by our DFT code, on a shifted 2×2×2 mesh, with the ions' part from the harmonic modes at Γ. One soft mode can dominate that part in a cell.", "known_error": "These weren't themselves checked against measurements. In 356 oxide cells both constants were a median 2% above those of a method in VASP, whose static constant erred by about 25% against measured oxides. That one was 1.6 to 1.8 times too high for five of nine films with much La or Zr, and only 0.4 to 0.6 of the four highest measured constants, those of Nb₂O₅, SrTa₂O₆, LaLuO₃ and a bismuth borate.", "electronic_dielectric_constant": 4.84, "static_dielectric_constant": 30.9, "mean_born_charges_e": {"O": -2.65, "Ta": 6.71, "Ti": 5.1}}, "run_times": ["r²SCAN+rVV10 relaxation, perturbation theory with a field and Allen–Feldman sums in our DFT code (101 atoms): 521 s on 16 vCPUs (AMD EPYC)."]}